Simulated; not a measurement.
{"material": "amorphous Si₇₇Mg₂₃ oxynitride with 68% N", "nominal_atomic_percent": {"Mg": 9.91, "N": 38.7, "O": 18.21, "Si": 33.18}, "how_its_cells_were_made": "The learned potential PET-MAD-S 1.6 cooled 6 melts of about 101 atoms (starting temperature 3800 to 4200 K) at 83 to 92 K/ps, with its pressure corrected to DFT's, to 45% of their starting temperature, and then to 300 K in a few ps. VASP, in r²SCAN+rVV10 without spin, then relaxed each glass's atoms and volume at 0 K. Springs kept the hot anions from pairing. So fast a quench leaves more disorder than a real glass has, and the composition may really crystallise or unmix.", "cell": "Number 5 of 6. One cell's values scatter about the glass's.", "atoms_in_the_cell": {"Mg": 10, "N": 40, "O": 18, "Si": 34}, "structure": {"method": "A learned potential's quench, last relaxed in r²SCAN+rVV10 by our DFT code.", "cubic_cell_side_angstrom": 10.489, "positions_angstrom": {"Mg": [[4.24, 6.81, 7.85], [0.07, 3.5, 3.88], [2.46, 3.4, 5.45], [9.14, 5.02, 2.15], [2.36, 9.55, 8.36], [5.87, 1.85, 5.03], [1.52, 8.89, 4.05], [5.64, 9.33, 7.16], [7.14, 7.71, 2.36], [4.38, 2.56, 2.54]], "N": [[0.67, 7.24, 3.26], [5.43, 8.84, 3.64], [9.08, 2.13, 2.49], [5.27, 1.01, 9.28], [5.63, 8.11, 8.88], [7.34, 1.31, 0.47], [10.28, 7.37, 8.65], [3.57, 2.39, 0.64], [6.59, 4.93, 4.84], [6.43, 3.05, 2.84], [5.36, 5.26, 7.32], [7.78, 6.37, 9.94], [0.16, 2.54, 8.09], [2.57, 5.4, 1.89], [8.27, 8.41, 4.42], [2.87, 9.46, 2.61], [9.44, 4.69, 9.19], [0.37, 10.12, 8.65], [5.12, 0.48, 1.75], [1.64, 4.24, 9.94], [3.9, 7.47, 0.7], [1.6, 5.04, 4.65], [4.1, 0.81, 4.34], [10.46, 10.23, 3.73], [3.56, 9.76, 10.35], [7.97, 1.27, 8.0], [8.71, 9.04, 7.07], [5.4, 7.55, 6.05], [10.38, 6.15, 0.79], [3.9, 0.03, 7.12], [6.76, 0.0, 5.7], [9.45, 5.13, 4.26], [0.08, 7.21, 5.92], [9.46, 1.08, 5.99], [6.68, 3.47, 9.04], [7.97, 6.34, 6.41], [7.57, 10.17, 2.85], [3.78, 3.19, 8.36], [0.45, 3.76, 1.9], [6.42, 8.82, 0.69]], "O": [[8.01, 3.91, 0.78], [1.62, 10.47, 5.72], [1.22, 8.44, 0.79], [1.01, 5.17, 7.52], [2.42, 1.17, 8.83], [3.7, 3.82, 3.93], [3.23, 8.8, 5.19], [9.26, 8.45, 1.86], [2.35, 7.52, 7.73], [8.61, 3.63, 6.42], [8.43, 8.95, 9.62], [0.33, 1.53, 0.14], [4.19, 4.97, 10.24], [5.37, 2.37, 6.85], [7.45, 5.84, 2.5], [5.12, 5.35, 2.2], [1.06, 2.21, 4.81], [3.78, 6.56, 4.02]], "Si": [[0.78, 1.19, 9.04], [0.34, 6.17, 4.52], [7.63, 2.53, 1.72], [6.73, 10.43, 1.37], [3.27, 10.44, 5.58], [10.31, 2.32, 1.42], [7.79, 4.57, 9.75], [9.66, 8.99, 8.53], [4.25, 0.9, 0.25], [0.33, 0.77, 5.01], [9.19, 2.29, 7.18], [8.27, 4.93, 5.43], [6.37, 4.77, 3.12], [4.47, 7.83, 4.7], [6.86, 1.71, 9.31], [7.14, 7.97, 9.77], [6.89, 9.5, 4.33], [4.31, 10.15, 3.06], [0.89, 6.82, 7.42], [6.24, 6.07, 6.16], [8.87, 7.73, 5.96], [9.54, 6.31, 9.74], [4.01, 5.84, 1.12], [0.19, 7.58, 1.73], [4.08, 1.48, 8.05], [1.21, 4.91, 0.98], [9.12, 9.45, 3.22], [0.47, 4.12, 8.67], [5.37, 3.72, 7.86], [2.77, 8.78, 1.12], [2.9, 5.23, 3.6], [3.27, 3.59, 9.95], [4.87, 8.59, 10.33], [8.18, 0.13, 6.65]]}}, "density": {"method": "The volume that VASP's r²SCAN+rVV10 gave after the learned potential's quench.", "known_error": "It was 4% from the measured density (root mean square) in 45 oxide glasses and dense films.", "g_per_cm3": 2.94}, "thermal_conductivity": {"method": "Calculated by the harmonic theory of Allen and Feldman, in r²SCAN+rVV10 without spin, by our plane-wave PAW DFT code. That relaxed the cell's atoms again at its volume, to 0.003 eV/Å, and found its force constants by perturbation theory, at 500 eV and Γ. They were interpolated to 4×4×4 wavevectors, with the long-ranged forces of the Born charges. A mode's diffusivity sums its couplings to the others by the heat flux, and we gave that sum's delta function a Gaussian's standard deviation of 1.6 meV, which is four spacings of the lower half of the modes. The modes have Bose–Einstein statistics, and the structure is frozen at every temperature. Anharmonicity, the long free paths of sound waves, any electrons' heat and a film's interfaces are left out.", "known_error": "It usually reads low, and it failed its check on films. For about 55 bulk oxide glasses at room temperature, it gave a median 0.8 of the measured value, and 0.65 to 1.1 for eight in ten. About a quarter of those were measured as diffusivities, which we multiplied by our own heat capacities. For 19 oxide and nitride films the median was 0.8 too, but that range was 0.5 to 1.6, and it predicted the changes between one laboratory's films no better than assuming none. In–Zn and In–Ga–Zn oxides read 0.45 to 0.75, and no oxide of Hf or Zr could be checked. Other temperatures are nearly unchecked, and the cold values can be much lower still, as Si₃N₄'s was at 100 K.", "cautions": ["Some of these results are doubtful; see the notes after them."], "at_300_k_w_per_m_k": 1.27, "along_x_y_and_z_at_300_k_w_per_m_k": [1.29, 1.36, 1.16], "by_temperature_w_per_m_k": {"100 K": 0.497, "150 K": 0.783, "200 K": 0.996, "250 K": 1.15, "300 K": 1.27, "400 K": 1.43, "500 K": 1.52, "600 K": 1.58}, "notes_on_the_results": {"cautions": ["In this cell, halving or doubling the Gaussian changes the value at 100 K by 11%."]}}, "dielectric_response": {"method": "Perturbation theory in r²SCAN+rVV10 by our DFT code, on a shifted 2×2×2 mesh, with the ions' part from the harmonic modes at Γ. One soft mode can dominate that part in a cell.", "known_error": "These weren't themselves checked against measurements. In 356 oxide cells both constants were a median 2% above those of a method in VASP, whose static constant erred by about 25% against measured oxides. That one was 1.6 to 1.8 times too high for five of nine films with much La or Zr, and only 0.4 to 0.6 of the four highest measured constants, those of Nb₂O₅, SrTa₂O₆, LaLuO₃ and a bismuth borate.", "electronic_dielectric_constant": 3.55, "static_dielectric_constant": 8.73, "mean_born_charges_e": {"Mg": 2.11, "N": -2.33, "O": -2.02, "Si": 3.19}}, "run_times": ["r²SCAN+rVV10 relaxation, perturbation theory with a field and Allen–Feldman sums in our DFT code (102 atoms): 341 s on 16 vCPUs (AMD EPYC)."]}